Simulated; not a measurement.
{"formula": "FeSeS", "space_group": "Pmn2_1", "property": "a calculation that gave no result", "of": {"calculation": "a switching path"}, "method": {"name": "a switching path, for the crystal as relaxed in r²SCAN", "program": "The DFT code for the ground state"}, "structure": {"cell": {"a": 3.482, "b": 4.615, "c": 5.583}, "sites": [["Fe", "2a", 0, 0.2353, 0], ["Se", "2a", 0, 0.4583, 0.3757], ["S", "2a", 0, 0.0419, 0.6297]], "relaxed_in": "r²SCAN", "starting_structure": "a calculated one from the Open Quantum Materials Database"}, "ground_state": {"method": "r²SCAN", "program": "dft", "energy_above_hull_meV_per_atom": 33, "magnetic_order": "none"}, "notes_on_the_results": {"notes": ["The polarisation would be the change from a reference, a non-polar structure halfway to the reversed crystal, and each near one that DFT was given couldn't be relaxed, or changed too far as it relaxed. The search went on to far references, which take a large shear, or a shift of over 1.2 Å for some atom or 0.56 Å as a root mean square, but any that DFT was given couldn't be relaxed, or changed too far as it relaxed. Of three far references that were found, DFT was given only the nearest two.", "The remaining notes are on the crystal's structure and ground state.", "Another structure of this formula, one from Alexandria in space group P2_1/c, lies 7 meV per atom below the crystal.", "At its size, the gap in r²SCAN is typically 20 to 40% too narrow, by our tests, and can be under half the real one."]}, "run_times": {"this_calculation": ["r²SCAN relaxation, 6 runs (6 atoms): from 29 s (336 k-points, 5 steps) to 42 s (96 k-points, 22 steps) on 4 vCPUs (Intel Xeon), summing to 3.5 min.", "r²SCAN relaxation, 5 runs (6 atoms): from 6 s (770 k-points, 4 steps) to 17 s (672 k-points, 7 steps) on 16 vCPUs, summing to 62 s.", "The learned potential PET-OMat, screening of polarisation-switching paths (6 atoms, 3 paths): 11 s on 4 vCPUs (AMD EPYC).", "r²SCAN single point (6 atoms, 768 k-points): 32 s on 4 vCPUs (Intel Xeon).", "Together these used 34 vCPU-minutes."]}}